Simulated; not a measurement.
{"formula": "Ta4AlC3", "space_group": "P6_3/mmc", "property": "a first look at the mean thermal expansion and, from orthorhombic up, each axis's", "method": {"name": "quasi-harmonic phonons in a learned potential, starting from the crystal as relaxed in r²SCAN", "program": "the learned potential PET-OMat", "settings": {"potential": "PET-OMat"}, "run_in": "PET-OMat", "by_quantity": ["bulk modulus: PET-OMat, Reuss's bound at 300 K, on a structure that the potential relaxed and DFT didn't", "Grüneisen parameter: PET-OMat, quasi-harmonic to first order, on a structure that the potential relaxed and DFT didn't, at 300 K", "heat capacity: PET-OMat, quasi-harmonic to first order, at constant pressure, on a structure that the potential relaxed and DFT didn't, at 300 K", "linear thermal expansion: PET-OMat, quasi-harmonic to first order, on a structure that the potential relaxed and DFT didn't, at 300 K; a mean over directions", "mean linear thermal expansion: PET-OMat, quasi-harmonic to first order, on a structure that the potential relaxed and DFT didn't; a mean over directions"], "in_general": "The potential, not DFT, relaxes the crystal, whose phonons are calculated with it pulled and pushed. Grüneisen's relation gives the expansion, at the volume of 0 K. A potential's phonons can change erratically with strain. Which axis expands most is often wrong. The potential gives the forces and stresses. Our own scripts relax the crystal and take its compliance and force constants by finite differences, phonopy interpolates those, and the scripts sum over the modes.", "caveats": ["This first-order formula was chosen here over the full quasi-harmonic one because it matched measured expansions better, and this crystal may have been among those compared.", "Two forms have this group. This is α, of the Ti₄AlN₃ type, and β is calculated apart."]}, "values": {"mean_linear_thermal_expansion_at_300_K_by_a_learned_potential_in_10⁻⁶/K": 6.2, "mean_linear_thermal_expansion_from_300_to_1000_K_by_a_learned_potential_in_10⁻⁶/K": 7.2, "mean_Grüneisen_parameter_at_300_K_by_a_learned_potential": 1.72, "thermal_pressure_coefficient_at_300_K_by_a_learned_potential_in_MPa/K": 4.25, "Reuss_bulk_modulus_at_300_K_by_a_learned_potential_in_GPa": "225.4 (and 231.6 at 0 K without vibrations)", "heat_capacity_at_constant_pressure_at_300_K_by_a_learned_potential_in_J/(K·mol_of_atoms)": 19.4, "thermal_expansion_along_a_at_300_K_by_a_learned_potential_in_10⁻⁶/K": 4.4, "thermal_expansion_along_b_at_300_K_by_a_learned_potential_in_10⁻⁶/K": 4.4, "thermal_expansion_along_c_at_300_K_by_a_learned_potential_in_10⁻⁶/K": 9.8}, "structure": {"cell": {"a": 3.125, "c": 24.168}, "sites": [["Ta", "4e", 0, 0, 0.1574], ["Ta", "4f", "1/3", "2/3", 0.0553], ["Al", "2c", "1/3", "2/3", 0.25], ["C", "2a", 0, 0, 0], ["C", "4f", "1/3", "2/3", 0.6079]], "relaxed_in": "r²SCAN", "starting_structure": "a measured one from the Crystallography Open Database"}, "notes_on_the_results": {"notes": ["Thermal expansion, quasi-harmonic to first order, in the learned potential PET-OMat, which learned PBE. The potential itself relaxed the crystal, to 12.91 Å³ per atom, and every value here is for that structure, which DFT didn't relax. The phonons are on a dense mesh, with the crystal pulled and pushed a little. The axes are those of its cell in P6_3/mmc, with a = 3.15 and c = 24.11 Å. The values along them are very unsure: the length of our pulls alone can part two equivalent directions by 10 × 10⁻⁶/K, as it did when hcp Zr was treated as orthorhombic. It leaves out electrons, spins, defects, melting and other changes of phase, and any anharmonicity beyond the modes' shift with strain.", "At 300 K the mean linear coefficient is 6.2 × 10⁻⁶/K: 4.4 across c and 9.8 along c. The mean coefficient is 3.3 at 100 K, 5.2 at 200 K, 6.8 at 400 K, 7.1 at 500 K, 7.4 at 700 K, 7.6 at 1000 K and 7.7 at 1300 K, and averages 7.2 from 300 to 1000 K. The modes and the stiffness are kept as at 0 K, so a real crystal's coefficient usually rises further when hot.", "At 300 K the coefficient is the mean Grüneisen parameter, 1.72, times the heat capacity, 2.46 J/(K cm³), over three times the bulk modulus, 227.8 GPa by Reuss's bound, all at the volume that zero-point motion gives at 0 K. The first two multiply to the thermal pressure coefficient, by which the pressure rises at fixed volume: 4.25 MPa/K.", "The lowest third of the modes, at 127 cm⁻¹ on average and with 96% of their kinetic energy on Ta, have a Grüneisen parameter of 1.66, and add 2.5 × 10⁻⁶/K to the mean coefficient. For the middle third (256 cm⁻¹, 53% on Ta) those are 1.99 and 2.7, and for the highest (643 cm⁻¹, 99% on C) 1.39 and 1.0.", "If the cell were held, the thermal pressure would grow by 3.87 across c and 4.89 along c, in MPa/K. The compliances that turn that into strain, at the volume of 0 K, are S₁₁ + S₁₂ = 2.28, S₁₃ = −0.90 and S₃₃ = 3.44 per TPa.", "Zero-point motion changes the static crystal's volume by +0.54%, and warming to 300 K by a further +0.35%. That takes the bulk modulus from the static crystal's 231.6 GPa to 225.4. The heat capacity at 300 K is 19.3 J/(K·mol of atoms) at constant volume, and 19.4 at constant pressure."], "on_the_method": {"caveats": ["The phonons are on a dense mesh, with the crystal pulled and pushed a little. The axes are those of its cell in P6_3/mmc, with a = 3.15 and c = 24.11 Å. The values along them are very unsure: the length of our pulls alone can part two equivalent directions by 10 × 10⁻⁶/K, as it did when hcp Zr was treated as orthorhombic. It leaves out electrons, spins, defects, melting and other changes of phase, and any anharmonicity beyond the modes' shift with strain."]}}, "run_times": {"this_calculation": ["The learned potential PET-OMat, relaxation (16 atoms): 11 s on 4 vCPUs (Intel Xeon).", "The learned potential PET-OMat, relaxation, and quasi-harmonic phonons in supercells (16-atom unit cell): 4.4 min on 4 vCPUs (Intel Xeon).", "Together these used 18 vCPU-minutes."]}}